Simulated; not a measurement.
{"formula": "Sr2AgZnN", "space_group": "P2_1/m", "property": "plasma frequency and Fermi velocity", "method": {"name": "r²SCAN", "program": "The DFT code and BoltzTraP2 26.3.1", "known_error": "In our tests on 28 metals, its plasma frequencies missed the measured ones by 13% in the median and were mostly too high, most of all in the magnets Fe and FeSn, at 1.7 and 2.6 times the measured."}, "notes": ["BoltzTraP2 interpolated the bands from 13728 irreducible k-points. The sums over the Fermi surface are at 300 K, without spin–orbit coupling. The plasma frequency is Drude's, unscreened. All electrons are taken to have one mean free path λ, which isn't calculated. Correlations that make electrons heavier are left out."], "values": {"plasma_frequency_eV": 2.65, "rms_fermi_velocity_1e5_m_per_s": 4.33, "resistivity_times_mean_free_path_1e-16_ohm_m2": 33.3, "lowest_plasma_frequency_eV": 1.44, "highest_plasma_frequency_eV": 3.83, "resistivity_times_mean_free_path_along_best_axis_1e-16_ohm_m2": 17.9, "resistivity_times_mean_free_path_along_worst_axis_1e-16_ohm_m2": 83.1}, "structure": {"cell": {"a": 7.294, "b": 4.031, "c": 8.62, "beta": 108.68}, "sites": [["Sr", "2e", 0.1876, 0.25, 0.3738], ["Sr", "2e", 0.1912, 0.25, 0.9618], ["Ag", "2e", 0.6804, 0.25, 0.303], ["Zn", "2e", 0.5478, 0.25, 0.7492], ["N", "2e", 0.8253, 0.25, 0.8339]], "relaxed_in": "r²SCAN", "starting_structure": "a calculated one from the Alexandria database"}, "ground_state": {"method": "r²SCAN", "program": "dft", "energy_above_hull_meV_per_atom": 68, "magnetic_order": "none"}, "notes_on_the_results": {"notes": ["The plasma frequency is 3.83 eV along b, 2.06 at 18° from the normal to the bc plane and 1.44 at 18° from c, with a root mean square of 2.65. On their own k-mesh, these sums have 0.34 states per eV and atom at the Fermi level.", "The resistivity times λ is 17.9 × 10⁻¹⁶ Ω m² along b, 45.1 at 16° from the normal to the bc plane and 83.1 at 16° from c, with a harmonic mean of 33.3."]}, "run_times": {"this_property": ["r²SCAN single point with band energies, 20 runs (10 atoms, 192 k-points): from 14 s (bands at 95 k-points) to 49 s (bands at 1,737 k-points) on 16 vCPUs, summing to 11 min.", "BoltzTraP2, band interpolation and Boltzmann transport, 4 runs (10 atoms, 4 bands): from 3 s (95 irreducible k-points) to 14 s (1,737 irreducible k-points) on 4 vCPUs (AMD EPYC), summing to 24 s.", "BoltzTraP2, band interpolation and Boltzmann transport, 2 runs (10 atoms, 4 bands): 57 s (4,963 irreducible k-points) and 8.3 min (13,728 irreducible k-points) on 32 vCPUs (AMD EPYC).", "Together these used 7.8 vCPU-hours."]}}